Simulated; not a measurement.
{"formula": "La4IrSe3", "space_group": "Cmmm", "property": "orbital make-up of the electronic states", "method": {"name": "r²SCAN+rVV10, with Löwdin's projections of the states", "program": "our DFT code", "known_error": "In our tests on 61 crystals, our DFT code and VASP agreed within 0.05 eV on a centre and 1 point on a share nine times in ten, but another choice of orbitals often changes a share by 10 to 60% of itself, and typically moves a centre by 0.1 eV, or by 0.3 for an early metal's d and 0.7 for a metal's p."}, "notes": ["Our DFT code projects the states on free atoms' orbitals, made orthogonal by Löwdin's method, and our own script averages over energy, so counts and shares are approximate.", "A shell's centre is the mean energy of the middle 80% of its filled states, over all its element's atoms, and its marks are the means around their 10% and 90% points. Its count includes its share of the bonds, so a formally empty shell has one too.", "Energies are from the Fermi level, and states are counted down to −12 eV, or −17 for La 5d and Se 4p. A shell may have gaps between its marks, so its centre is a mean and needn't be a level. Weight in a distant band can pull a mark far out, and the centre too.", "Densities of states are of both spins, and are converged to about 5%, except beside narrow peaks and in dips. Those at the Fermi level are averaged over about 0.1 eV, so beside a steep edge they take in its tail.", "The rest of the states lies in shells that aren't named, such as most elements' outer s, or in no orbital, as between the atoms. Most metals' empty p shells aren't projected on, so their neighbours' counts and shares take in part of that weight.", "The d shell of La is wide enough to take in part of the neighbours' states, so its weight in the filled states and at the Fermi level can be too high.", "The f shell of La is empty in the free atom, so its count is mixed in from other states, and its weight in the filled states and at the Fermi level depends much on the projection.", "These states are calculated without spin–orbit coupling, which would split Ir 5d and Se 4p."], "structure": {"cell": {"a": 8.853, "b": 12.038, "c": 4.243}, "sites": [["La", "4g", 0.2615, 0, 0], ["La", "4j", 0, 0.2684, 0.5], ["Ir", "2c", 0.5, 0, 0.5], ["Se", "2d", 0, 0, 0.5], ["Se", "4e", 0.25, 0.25, 0]], "relaxed_in": "r²SCAN+rVV10", "starting_structure": "a calculated one from the Alexandria database"}, "values": {"filled_shells": {"La 5d": {"electrons_per_atom": 2.0, "centre_eV": -3.01, "lower_mark_eV": null, "upper_mark_eV": -0.2}, "La 4f": {"electrons_per_atom": 0.2, "centre_eV": -2.54, "lower_mark_eV": -4.1, "upper_mark_eV": -0.2}, "Ir 5d": {"electrons_per_atom": 8.0, "centre_eV": -2.7, "lower_mark_eV": -3.4, "upper_mark_eV": -2.2}, "Se 4p": {"electrons_per_atom": 4.5, "centre_eV": -4.12, "lower_mark_eV": -5.0, "upper_mark_eV": -3.1}}, "states_at_the_fermi_level_per_eV_per_atom": 0.77, "mean_states_per_eV_per_atom_in_ranges_from_the_fermi_level": {"−1.5 to 0 eV": 0.25, "−0.3 to 0 eV": 0.74, "0 to 0.3 eV": 0.69, "0 to 1.5 eV": 0.77}, "shares_at_the_fermi_level_percent": {"La 5d": 71, "La 4f": 8, "Ir 5d": 5, "Se 4p": 4, "the rest": 12}, "states_at_the_fermi_level_per_eV_per_atom_of_its_element": {"La 5d": 1.1, "La 4f": 0.12, "Ir 5d": 0.31, "Se 4p": 0.086}}, "ground_state": {"method": "r²SCAN+rVV10", "program": "our DFT code", "energy_above_hull_meV_per_atom": 21, "magnetic_order": "none"}, "notes_on_the_results": {"notes": ["Part of La 5d lies far down, among the s bands, which pull its lower mark down to −7.3 eV, so that isn't given as a value.", "Within 1.5 eV of the Fermi level the density of states, per eV and atom and averaged over about 0.1 eV, is highest (1.81) at the upper end of that range. Unaveraged, it is under 0.002, as in a gap or a very light band, from about −1.82 to −0.82 eV."]}, "run_times": {"this_property": ["Our DFT code, r²SCAN+rVV10 single point with density of states (8 atoms, 225 k-points, 1,296-point k-mesh for the density of states): 26 s on 16 vCPUs (AMD EPYC)."]}}